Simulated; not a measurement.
{"formula": "RbLiNd2Mo4O16", "space_group": "C2/c", "property": "Bader charges", "method": {"name": "r²SCAN, with Bader's analysis of the density", "program": "our DFT code", "known_error": "In our tests on ten compounds of lanthanides with 4f in the core, our DFT code's charge on the lanthanide was 0.03 to 0.08 e higher than VASP's, and no other element's differed by more."}, "notes": ["Sites are numbered by element in the order of the structure's list, and are given only where an element's atoms differ by 0.05 e or more.", "A Bader charge is not an oxidation state: in a salt it's usually smaller, and in an alloy it also counts how the atoms share the space.", "Our own script averages the atoms' charges, and gives any maximum of the density on a bond between two like atoms of a non-metal or metalloid to those atoms.", "The remaining notes are on the crystal's structure and ground state.", "Nd is calculated as trivalent, with its 4f electrons held in the core, so their moment and levels are left out. Its PAW file is pslibrary's, regenerated with an added f projector that was set by agreement with VASP.", "The gap in r²SCAN is usually too narrow, but the 4f levels that are left out, above all Pr's and Tb's, can really lie inside a wide gap, and make the real one narrower still."], "structure": {"cell": {"a": 5.32, "b": 13.006, "c": 19.64, "beta": 93.24}, "sites": [["Rb", "4e", 0, 0.0343, 0.25], ["Li", "4e", 0, 0.3152, 0.25], ["Nd", "8f", 0.0007, 0.1464, 0.4664], ["Mo", "8f", 0.01, 0.2527, 0.6495], ["Mo", "8f", 0.0164, 0.4379, 0.093], ["O", "8f", 0.106, 0.4075, 0.3296], ["O", "8f", 0.1313, 0.1375, 0.8297], ["O", "8f", 0.1499, 0.3343, 0.0431], ["O", "8f", 0.169, 0.239, 0.5693], ["O", "8f", 0.2228, 0.4567, 0.6024], ["O", "8f", 0.2294, 0.2871, 0.7146], ["O", "8f", 0.2455, 0.0198, 0.54], ["O", "8f", 0.2366, 0.3444, 0.8651]], "relaxed_in": "r²SCAN", "starting_structure": "a calculated one from the Materials Project"}, "values": {"mean_charges_e": {"Rb": 0.91, "Li": 0.92, "Nd": 2.32, "Mo": 2.75, "O": -1.09}, "charges_of_unlike_sites_e": {"O1": -1.0, "O2": -1.01, "O3": -1.18, "O4": -1.21, "O5": -1.05, "O6": -1.03, "O7": -1.16, "O8": -1.1}, "mean_basin_volumes_Å3": {"Rb": 24.6, "Li": 3.4, "Nd": 16.0, "Mo": 9.9, "O": 14.9}}, "ground_state": {"method": "r²SCAN", "program": "our DFT code", "energy_above_hull_meV_per_atom": 0, "magnetic_order_without_4f_moments": "none"}, "run_times": {"this_property": ["Our DFT code, r²SCAN single point with Bader charges (48 atoms, 75 k-points): 57 s on 16 vCPUs (AMD EPYC)."]}}